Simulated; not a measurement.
{"material": "amorphous Si₆₇La₁₉Ti₁₄ oxide", "nominal_atomic_percent": {"La": 6.54, "O": 65.58, "Si": 23.06, "Ti": 4.82}, "how_its_cells_were_made": "The learned potential PET-MAD-S 1.6 cooled 6 melts of about 99 atoms (starting temperature 3800 to 4200 K) at 84 to 92 K/ps, with its pressure corrected to DFT's, to 45% of their starting temperature, and then to 300 K in a few ps. VASP, in r²SCAN+rVV10 without spin, then relaxed each glass's atoms and volume at 0 K. Springs kept the hot anions from pairing. So fast a quench leaves more disorder than a real glass has, and the composition may really crystallise or unmix.", "cells": 6, "density": {"method": "The volume that VASP's r²SCAN+rVV10 gave after the learned potential's quench.", "known_error": "It was 4% from the measured density (root mean square) in 45 oxide glasses and dense films.", "g_per_cm3": 3.28}, "thermal_conductivity": {"method": "Calculated by the harmonic theory of Allen and Feldman, in r²SCAN+rVV10 without spin, by our plane-wave PAW DFT code. That relaxed each cell's atoms again at its volume, to 0.003 eV/Å, and found its force constants by perturbation theory, at 500 eV and Γ. They were interpolated to 4×4×4 wavevectors, with the long-ranged forces of the Born charges. A mode's diffusivity sums its couplings to the others by the heat flux, and we gave that sum's delta function a Gaussian's standard deviation of 1.3 to 1.4 meV, which is four spacings of the lower half of the modes. The modes have Bose–Einstein statistics, and the structure is frozen at every temperature. Anharmonicity, the long free paths of sound waves, any electrons' heat and a film's interfaces are left out.", "known_error": "It usually reads low, and it failed its check on films. For about 55 bulk oxide glasses at room temperature, it gave a median 0.8 of the measured value, and 0.65 to 1.1 for eight in ten. About a quarter of those were measured as diffusivities, which we multiplied by our own heat capacities. For 19 oxide and nitride films the median was 0.8 too, but that range was 0.5 to 1.6, and it predicted the changes between one laboratory's films no better than assuming none. In–Zn and In–Ga–Zn oxides read 0.45 to 0.75, and no oxide of Hf or Zr could be checked. Other temperatures are nearly unchecked, and the cold values can be much lower still, as Si₃N₄'s was at 100 K.", "numerical_tests": "In tests on three to fourteen oxide cells each, other k-points, a higher cutoff or HSE06 moved the value at 300 K by under 2%. Twice the atoms moved Al₂O₃'s by 2%, and SiO₂'s by −1 ± 8%. VASP's force constants, with our own sum, agreed within 3% in two cells.", "cautions": ["Some of these results are doubtful; see the notes after them."], "at_300_k_w_per_m_k": 0.703, "its_standard_error_over_the_cells": 0.008, "by_cell_at_300_k_w_per_m_k": {"1": 0.713, "2": 0.703, "3": 0.695, "4": 0.685, "5": 0.737, "6": 0.686}, "thermal_diffusivity_at_300_k_mm2_per_s": 0.375, "by_temperature_w_per_m_k": {"100 K": 0.374, "150 K": 0.502, "200 K": 0.59, "250 K": 0.655, "300 K": 0.703, "400 K": 0.77, "500 K": 0.813, "600 K": 0.841}, "notes_on_the_results": {"cautions": ["In cells 1, 2, 3 and 6, some interpolated modes away from Γ are imaginary, and are left out."]}}, "minimum_thermal_conductivity": {"method": "Cahill and Pohl's formula, for comparison, with the speeds of sound from Voigt's averages of VASP's r²SCAN+rVV10 elastic constants. For those a learned potential proposed how the ions follow a strain.", "known_error": "For about 75 oxides and nitrides, the value at 300 K was a median 1.0 times the measured one, and 0.7 to 1.6 for eight in ten. Such cells' Young's moduli average about a fifth under the measured ones, so the speeds are probably a tenth low.", "longitudinal_and_transverse_speeds_km_per_s": [4.87, 2.74], "at_300_k_w_per_m_k": 0.88, "at_high_temperature_w_per_m_k": 0.98}, "thermodynamics": {"method": "Our harmonic sums over the same r²SCAN+rVV10 modes of our DFT code, at constant volume.", "known_error": "They weren't checked against measurements. They leave out anharmonicity, expansion, the glass transition and the configurational entropy.", "heat_capacity_j_per_g_k": {"100 K": 0.231, "150 K": 0.345, "200 K": 0.437, "250 K": 0.512, "300 K": 0.573, "400 K": 0.664, "500 K": 0.724, "600 K": 0.764}, "vibrational_entropy_at_300_k_j_per_k_and_mole_of_atoms": 16.8, "zero_point_energy_mev_per_atom": 91.5}, "vibrations": {"method": "Our sums over the same harmonic r²SCAN+rVV10 modes and Allen–Feldman diffusivities of our DFT code, with the cells pooled. A participation ratio is 1 where all atoms share a mode's energy equally.", "known_error": "They weren't checked against measurements. In four cells of various glasses, VASP's wavenumbers agreed within about 5 cm⁻¹ (root mean square). So small a cell describes the lowest band poorly, and overstates a localised mode's participation ratio.", "columns": ["per cent of the modes", "their mean diffusivity in mm²/s", "per cent of the conductivity at 300 K", "their mean participation ratio at Γ", "per cent of the infrared intensity at Γ, by the Born charges of every cell"], "by_wavenumber_per_cm": {"0 to 100": [8.6, 0.659, 23.1, 0.25, 0.6], "100 to 200": [14.4, 0.475, 27.0, 0.41, 2.5], "200 to 300": [13.0, 0.368, 17.6, 0.45, 3.3], "300 to 400": [13.2, 0.322, 13.9, 0.43, 7.2], "400 to 500": [11.4, 0.28, 9.2, 0.42, 9.7], "500 to 600": [6.1, 0.217, 3.2, 0.31, 5.3], "600 to 700": [4.8, 0.158, 1.5, 0.25, 4.5], "700 to 800": [5.4, 0.149, 1.2, 0.21, 5.4], "800 to 900": [4.9, 0.117, 0.7, 0.14, 13.8], "900 to 1000": [6.5, 0.158, 0.9, 0.16, 20.9], "1000 to 1100": [7.1, 0.229, 1.1, 0.19, 18.2], "1100 to 1200": [3.9, 0.23, 0.5, 0.1, 7.4], "1200 to 1300": [0.6, 0.149, 0.0, 0.04, 1.3]}}, "dielectric_response": {"method": "Perturbation theory in r²SCAN+rVV10 by our DFT code, on a shifted 2×2×2 mesh, with the ions' part from the harmonic modes at Γ. One soft mode can dominate that part in a cell, so these are medians over every cell.", "known_error": "These weren't themselves checked against measurements. In 356 oxide cells both constants were a median 2% above those of a method in VASP, whose static constant erred by about 25% against measured oxides. That one was 1.6 to 1.8 times too high for five of nine films with much La or Zr, and only 0.4 to 0.6 of the four highest measured constants, those of Nb₂O₅, SrTa₂O₆, LaLuO₃ and a bismuth borate.", "electronic_dielectric_constant": 2.81, "static_dielectric_constant": 8.58, "mean_born_charges_e": {"La": 3.97, "O": -1.85, "Si": 3.36, "Ti": 3.97}}, "run_times": ["r²SCAN+rVV10 relaxation, perturbation theory with a field and Allen–Feldman sums in our DFT code, 6 runs (99 to 101 atoms): 432 to 565 s each on 16 vCPUs (AMD EPYC)."]}